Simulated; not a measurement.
{"formula": "C11H14N2O5", "space_group": "P-1", "property": "electric field gradients and quadrupole couplings", "method": {"name": "r²SCAN+rVV10", "program": "dft", "known_error": "In our tests on 74 crystals, 83 quadrupole couplings of various elements lay typically 10% from the measured ones, and within 25% four times in five, though small ones can be far off."}, "notes": ["The gradients are for atoms at rest. Vzz is the tensor's principal value of largest size. A coupling is the size of eQVzz/h, for the isotope's tabulated quadrupole moment Q (Stone, IAEA, INDC(NDS)-0833, 2021). A site's number counts its element's sites in the structure's order.", "Our tests had no ²H, and no ¹⁴N in a molecule. Where water or a CH₃, NH₃ or NH₄ group turns, a measured coupling is an average, and can be far smaller.", "The remaining notes are on the crystal's structure and ground state.", "In a crystal of molecules, the gap in r²SCAN+rVV10 was typically 35 to 45% narrower than by G₀W₀ in our tests."], "caution": "Some of these results are doubtful; see the notes after them.", "values": {"sites": {"C1": {"Vzz_1e21_V_per_m2": 3.17, "asymmetry": 0.13}, "C2": {"Vzz_1e21_V_per_m2": -2.71, "asymmetry": 0.4}, "C3": {"Vzz_1e21_V_per_m2": 0.75, "asymmetry": 0.19}, "C4": {"Vzz_1e21_V_per_m2": 3.32, "asymmetry": 0.25}, "C5": {"Vzz_1e21_V_per_m2": 0.67, "asymmetry": 0.15}, "C6": {"Vzz_1e21_V_per_m2": 2.69, "asymmetry": 0.84}, "C7": {"Vzz_1e21_V_per_m2": -2.95, "asymmetry": 0.9}, "C8": {"Vzz_1e21_V_per_m2": 1.91, "asymmetry": 0.36}, "C9": {"Vzz_1e21_V_per_m2": 5.03, "asymmetry": 0.05}, "C10": {"Vzz_1e21_V_per_m2": -3.28, "asymmetry": 0.19}, "C11": {"Vzz_1e21_V_per_m2": 2.73, "asymmetry": 0.17}, "H1": {"Vzz_1e21_V_per_m2": 2.81, "asymmetry": 0.05, "isotope": "2H", "quadrupole_coupling_size_MHz": 0.194, "highest_NQR_line_MHz": 0.148}, "H2": {"Vzz_1e21_V_per_m2": 2.78, "asymmetry": 0.06, "isotope": "2H", "quadrupole_coupling_size_MHz": 0.192, "highest_NQR_line_MHz": 0.147}, "H3": {"Vzz_1e21_V_per_m2": 3.35, "asymmetry": 0.16, "isotope": "2H", "quadrupole_coupling_size_MHz": 0.231, "highest_NQR_line_MHz": 0.183}, "H4": {"Vzz_1e21_V_per_m2": 2.8, "asymmetry": 0.05, "isotope": "2H", "quadrupole_coupling_size_MHz": 0.194, "highest_NQR_line_MHz": 0.148}, "H5": {"Vzz_1e21_V_per_m2": 2.8, "asymmetry": 0.08, "isotope": "2H", "quadrupole_coupling_size_MHz": 0.194, "highest_NQR_line_MHz": 0.149}, "H6": {"Vzz_1e21_V_per_m2": 2.88, "asymmetry": 0.04, "isotope": "2H", "quadrupole_coupling_size_MHz": 0.199, "highest_NQR_line_MHz": 0.151}, "H7": {"Vzz_1e21_V_per_m2": 2.79, "asymmetry": 0.04, "isotope": "2H", "quadrupole_coupling_size_MHz": 0.193, "highest_NQR_line_MHz": 0.147}, "H8": {"Vzz_1e21_V_per_m2": 2.79, "asymmetry": 0.04, "isotope": "2H", "quadrupole_coupling_size_MHz": 0.193, "highest_NQR_line_MHz": 0.147}, "H9": {"Vzz_1e21_V_per_m2": 2.8, "asymmetry": 0.04, "isotope": "2H", "quadrupole_coupling_size_MHz": 0.193, "highest_NQR_line_MHz": 0.147}, "H10": {"Vzz_1e21_V_per_m2": 2.91, "asymmetry": 0.08, "isotope": "2H", "quadrupole_coupling_size_MHz": 0.201, "highest_NQR_line_MHz": 0.155}, "H11": {"Vzz_1e21_V_per_m2": 2.62, "asymmetry": 0.06, "isotope": "2H", "quadrupole_coupling_size_MHz": 0.181, "highest_NQR_line_MHz": 0.139}, "H12": {"Vzz_1e21_V_per_m2": 2.93, "asymmetry": 0.05, "isotope": "2H", "quadrupole_coupling_size_MHz": 0.202, "highest_NQR_line_MHz": 0.154}, "H13": {"Vzz_1e21_V_per_m2": 2.8, "asymmetry": 0.03, "isotope": "2H", "quadrupole_coupling_size_MHz": 0.194, "highest_NQR_line_MHz": 0.147}, "H14": {"Vzz_1e21_V_per_m2": 2.83, "asymmetry": 0.02, "isotope": "2H", "quadrupole_coupling_size_MHz": 0.196, "highest_NQR_line_MHz": 0.148}, "O1": {"Vzz_1e21_V_per_m2": -21.9, "asymmetry": 0.75, "isotope": "17O", "quadrupole_coupling_size_MHz": 13.5, "highest_NQR_line_MHz": 3.73}, "O2": {"Vzz_1e21_V_per_m2": 17.4, "asymmetry": 0.78, "isotope": "17O", "quadrupole_coupling_size_MHz": 10.7, "highest_NQR_line_MHz": 2.95}, "O3": {"Vzz_1e21_V_per_m2": 16.6, "asymmetry": 0.56, "isotope": "17O", "quadrupole_coupling_size_MHz": 10.2, "highest_NQR_line_MHz": 2.92}, "O4": {"Vzz_1e21_V_per_m2": -21.8, "asymmetry": 0.75, "isotope": "17O", "quadrupole_coupling_size_MHz": 13.5, "highest_NQR_line_MHz": 3.72}, "O5": {"Vzz_1e21_V_per_m2": -11.6, "asymmetry": 0.71, "isotope": "17O", "quadrupole_coupling_size_MHz": 7.16, "highest_NQR_line_MHz": 1.99}, "N1": {"Vzz_1e21_V_per_m2": -8.4, "asymmetry": 0.32, "Vzz_axis": "at 89° to the line to its nearest atom, an H", "isotope": "14N", "quadrupole_coupling_size_MHz": 4.15, "highest_NQR_line_MHz": 3.45}, "N2": {"Vzz_1e21_V_per_m2": -2.33, "asymmetry": 0.26, "Vzz_axis": "at 61° to its shortest bond (to O)", "isotope": "14N", "quadrupole_coupling_size_MHz": 1.15, "highest_NQR_line_MHz": 0.937}}}, "structure": {"cell": {"a": 4.993, "b": 9.942, "c": 11.937, "alpha": 92.87, "beta": 99.21, "gamma": 92.46}, "sites": [["C", "2i", 0.0241, 0.2429, 0.0601], ["C", "2i", 0.2477, 0.3698, 0.9298], ["C", "2i", 0.2516, 0.0332, 0.6047], ["C", "2i", 0.2653, 0.5461, 0.3893], ["C", "2i", 0.3357, 1.0049, 0.8153], ["C", "2i", 0.3362, 0.4265, 0.3391], ["C", "2i", 0.3741, 0.4535, 0.7656], ["C", "2i", 0.3776, 0.6677, 0.363], ["C", "2i", 0.401, 0.0871, 0.7191], ["C", "2i", 0.4378, 0.3302, 0.7137], ["C", "2i", 0.484, 0.5745, 0.7393], ["H", "2i", 0.0339, 0.0266, 0.6069], ["H", "2i", -0.0191, 0.2975, 0.1363], ["H", "2i", 0.1609, 0.6376, 0.0682], ["H", "2i", 0.2226, 0.2007, 0.0786], ["H", "2i", 0.1312, 0.8382, 0.9643], ["H", "2i", 0.1257, 0.5448, 0.4496], ["H", "2i", 0.1168, 1.0008, 0.8156], ["H", "2i", 0.2881, 0.0972, 0.5365], ["H", "2i", 0.3131, 0.9316, 0.5861], ["H", "2i", 0.3238, 0.7601, 0.4036], ["H", "2i", 0.379, 0.9042, 0.2793], ["H", "2i", 0.4347, 0.6674, 0.7803], ["H", "2i", 0.4396, 0.049, 0.8971], ["H", "2i", 0.3986, 0.9023, 0.8027], ["O", "2i", 0.0465, 0.3027, 0.431], ["O", "2i", 0.1883, 0.4512, 0.8389], ["O", "2i", 0.3107, 0.2212, 0.7442], ["O", "2i", 0.2935, 0.1947, 0.3266], ["O", "2i", 0.4788, 0.3418, 0.9674], ["N", "2i", 0.0222, 0.3309, 0.9674], ["N", "2i", 0.2184, 0.3005, 0.3674]], "relaxed_in": "r²SCAN+rVV10", "starting_structure": "a measured one from the Crystallography Open Database"}, "ground_state": {"method": "r²SCAN+rVV10", "program": "dft", "energy_above_hull_meV_per_atom": 293, "magnetic_order": "none"}, "notes_on_the_results": {"notes": ["By Löwdin's projections, N1's p orbital along the axis of Vzz holds 1.63 electrons, and the two across it 1.23 each on average; N2's p orbital along the axis of Vzz holds 1.13 electrons, and the two across it 1.06 each on average. These counts move charge from anions to cations, so they compare only between sites with like neighbours, and to about 0.03 electron. In our tests such counts followed large changes of a gradient, but not always those of about 10%.", "Where the asymmetry is near 1, Vzz's sign and axis say little.", "The remaining notes are on the crystal's structure and ground state.", "Its volume ends 11% smaller than in the measured structure from which it began. The calculation leaves out thermal and zero-point expansion."]}, "run_times": {"this_property": ["r²SCAN+rVV10 single point with electric field gradients (64 atoms, 80 k-points): 16 s on 16 vCPUs (AMD EPYC).", "r²SCAN+rVV10 single point (64 atoms, 80 k-points): 65 s on 16 vCPUs (Intel Xeon).", "Together these used 22 vCPU-minutes."]}}